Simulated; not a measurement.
{"formula": "BaGd2S4", "space_group": "Pnma", "property": "infrared spectrum", "method": {"name": "r²SCAN+rVV10, from the harmonic vibrations at Γ and the Born charges, with those charges from Berry phases, and with the electronic permittivity in HSE06", "program": "dft", "known_error": "In our tests of r²SCAN on 200 measured infrared and Raman lines of 41 crystals, half of the frequencies were within 1.6% and nine in ten within 7%, soft ones worst, but no intensity was compared with a measurement; none of those tests was on a magnet."}, "notes": ["By symmetry, the optical modes are 14Ag + 7B1g + 14B2g + 7B3g, seen in Raman spectra alone; 13B1u + 6B2u + 13B3u, seen in infrared spectra alone; and 7Au, seen in neither.", "Only a few kinds of bond are examined in naming a mode's motion, so it may also stretch others.", "The lines are at their harmonic, transverse frequencies. Stability away from Γ wasn't calculated. Intensities are areas, averaged over directions and for a mole of the formula as it's written. A relative one has the largest as 100, and is null where symmetry forbids the line. Brackets give the direction of the field that is absorbed. Only the main shares of the kinetic energy are given.", "The remaining notes are on the crystal's structure and ground state.", "The gap in r²SCAN+rVV10 is typically 20 to 30% too narrow, by our tests.", "r²SCAN+rVV10 can choose the wrong magnetic order, or give one to a crystal that really has none."], "caution": "Some of these results are doubtful; see the notes after them.", "structure": {"cell": {"a": 12.236, "b": 4.077, "c": 14.593}, "sites": [["Ba", "4c", 0.2442, 0.25, 0.1605], ["Gd", "4c", 0.0717, 0.25, 0.3919], ["Gd", "4c", 0.0777, 0.25, 0.8972], ["S", "4c", 0.0798, 0.25, 0.5786], ["S", "4c", 0.2908, 0.25, 0.8318], ["S", "4c", 0.3725, 0.25, 0.5224], ["S", "4c", 0.4804, 0.25, 0.2827]], "relaxed_in": "r²SCAN+rVV10", "starting_structure": "a calculated one from the Materials Project"}, "values": {"infrared_active_lines": 32, "strongest_line_cm-1": 186, "its_intensity_km_per_mol": 1189, "total_intensity_km_per_mol": 3303, "highest_polar_longitudinal_frequency_cm-1": 332, "lines": [{"frequency_cm-1": 41, "symmetry": "Ag", "relative_intensity": null, "raman_active": true, "kinetic_energy": "Gd 62%, Ba 20%, S 18%"}, {"frequency_cm-1": 49, "symmetry": "B3u (∥ a)", "relative_intensity": 0, "raman_active": false, "kinetic_energy": "Gd 69%, S 20%"}, {"frequency_cm-1": 49, "symmetry": "Au", "relative_intensity": null, "raman_active": false, "kinetic_energy": "Gd 71%, S 17%"}, {"frequency_cm-1": 52, "symmetry": "B1u (∥ c)", "relative_intensity": 0, "raman_active": false, "kinetic_energy": "Gd 57%, Ba 28%, S 16%"}, {"frequency_cm-1": 52, "symmetry": "Au", "relative_intensity": null, "raman_active": false, "kinetic_energy": "Gd 84%"}, {"frequency_cm-1": 54, "symmetry": "B3u (∥ a)", "relative_intensity": 0, "raman_active": false, "kinetic_energy": "Gd 47%, Ba 34%, S 19%"}, {"frequency_cm-1": 56, "symmetry": "B1g", "relative_intensity": null, "raman_active": true, "kinetic_energy": "Gd 59%, Ba 28%"}, {"frequency_cm-1": 60, "symmetry": "B2u (∥ b)", "relative_intensity": 0, "raman_active": false, "kinetic_energy": "Gd 88%"}, {"frequency_cm-1": 62, "symmetry": "B2g", "relative_intensity": null, "raman_active": true, "kinetic_energy": "Gd 58%, Ba 33%"}, {"frequency_cm-1": 66, "symmetry": "B3g", "relative_intensity": null, "raman_active": true, "kinetic_energy": "Gd 83%"}, {"frequency_cm-1": 67, "symmetry": "B3g", "relative_intensity": null, "raman_active": true, "kinetic_energy": "Gd 55%, Ba 36%"}, {"frequency_cm-1": 70, "symmetry": "B1u (∥ c)", "relative_intensity": 0, "raman_active": false, "kinetic_energy": "Gd 67%, Ba 20%"}, {"frequency_cm-1": 71, "symmetry": "Ag", "relative_intensity": null, "raman_active": true, "kinetic_energy": "Ba 72%, Gd 20%"}, {"frequency_cm-1": 72, "symmetry": "B1g", "relative_intensity": null, "raman_active": true, "kinetic_energy": "Gd 75%, Ba 15%"}, {"frequency_cm-1": 75, "symmetry": "Au", "relative_intensity": null, "raman_active": false, "kinetic_energy": "Ba 83%"}, {"frequency_cm-1": 77, "symmetry": "B2g", "relative_intensity": null, "raman_active": true, "kinetic_energy": "Gd 55%, Ba 36%"}, {"frequency_cm-1": 77, "symmetry": "B3g", "relative_intensity": null, "raman_active": true, "kinetic_energy": "Ba 53%, Gd 42%"}, {"frequency_cm-1": 78, "symmetry": "B1g", "relative_intensity": null, "raman_active": true, "kinetic_energy": "Ba 53%, Gd 45%"}, {"frequency_cm-1": 81, "symmetry": "Ag", "relative_intensity": null, "raman_active": true, "kinetic_energy": "Gd 48%, Ba 46%"}, {"frequency_cm-1": 81, "symmetry": "B2u (∥ b)", "relative_intensity": 0, "raman_active": false, "kinetic_energy": "Ba 72%, Gd 27%"}, {"frequency_cm-1": 91, "symmetry": "B2g", "relative_intensity": null, "raman_active": true, "kinetic_energy": "Gd 43%, Ba 39%, S 19%"}, {"frequency_cm-1": 92, "symmetry": "B1u (∥ c)", "relative_intensity": 0, "raman_active": false, "kinetic_energy": "Gd 77%, S 18%"}, {"frequency_cm-1": 96, "symmetry": "B3u (∥ a)", "relative_intensity": 0, "raman_active": false, "kinetic_energy": "Gd 58%, Ba 28%"}, {"frequency_cm-1": 106, "symmetry": "Ag", "relative_intensity": null, "raman_active": true, "kinetic_energy": "Gd 89%"}, {"frequency_cm-1": 109, "symmetry": "B1u (∥ c)", "relative_intensity": 2, "raman_active": false, "kinetic_energy": "Ba 75%, Gd 21%"}, {"frequency_cm-1": 110, "symmetry": "B3u (∥ a)", "relative_intensity": 4, "raman_active": false, "kinetic_energy": "Ba 59%, Gd 34%"}, {"frequency_cm-1": 113, "symmetry": "B2g", "relative_intensity": null, "raman_active": true, "kinetic_energy": "Ba 65%, Gd 28%"}, {"frequency_cm-1": 122, "symmetry": "B2g", "relative_intensity": null, "raman_active": true, "kinetic_energy": "Gd 78%, S 16%"}, {"frequency_cm-1": 124, "symmetry": "Ag", "relative_intensity": null, "raman_active": true, "kinetic_energy": "Gd 53%, Ba 25%, S 21%"}, {"frequency_cm-1": 127, "symmetry": "B3u (∥ a)", "relative_intensity": 0, "raman_active": false, "kinetic_energy": "Gd 47%, Ba 40%"}, {"frequency_cm-1": 128, "symmetry": "B1u (∥ c)", "relative_intensity": 0, "raman_active": false, "kinetic_energy": "Ba 46%, Gd 44%"}, {"frequency_cm-1": 134, "symmetry": "B2g", "relative_intensity": null, "raman_active": true, "kinetic_energy": "Gd 66%, S 22%"}, {"frequency_cm-1": 142, "symmetry": "B2g", "relative_intensity": null, "raman_active": true, "kinetic_energy": "S 74%, Gd 26%"}, {"frequency_cm-1": 143, "symmetry": "Ag", "relative_intensity": null, "raman_active": true, "kinetic_energy": "Gd 43%, Ba 30%, S 27%"}, {"frequency_cm-1": 145, "symmetry": "B1u (∥ c)", "relative_intensity": 0, "raman_active": false, "kinetic_energy": "S 99%"}, {"frequency_cm-1": 145, "symmetry": "B3u (∥ a)", "relative_intensity": 13, "raman_active": false, "kinetic_energy": "S 84%"}, {"frequency_cm-1": 150, "symmetry": "Ag", "relative_intensity": null, "raman_active": true, "kinetic_energy": "S 72%, Gd 26%"}, {"frequency_cm-1": 181, "symmetry": "B3u (∥ a)", "relative_intensity": 0, "raman_active": false, "kinetic_energy": "S 82%, Gd 17%"}, {"frequency_cm-1": 181, "symmetry": "B1u (∥ c)", "relative_intensity": 55, "raman_active": false, "kinetic_energy": "S 76%, Gd 23%"}, {"frequency_cm-1": 185, "symmetry": "Ag", "relative_intensity": null, "raman_active": true, "kinetic_energy": "S 72%, Gd 28%"}, {"frequency_cm-1": 186, "symmetry": "B2u (∥ b)", "relative_intensity": 100, "raman_active": false, "kinetic_energy": "S 78%, Gd 18%", "motion": "stretches Gd–S"}, {"frequency_cm-1": 187, "symmetry": "Au", "relative_intensity": null, "raman_active": false, "kinetic_energy": "S 84%, Gd 16%", "motion": "stretches Gd–S"}, {"frequency_cm-1": 194, "symmetry": "B1g", "relative_intensity": null, "raman_active": true, "kinetic_energy": "S 87%", "motion": "stretches Gd–S"}, {"frequency_cm-1": 194, "symmetry": "Au", "relative_intensity": null, "raman_active": false, "kinetic_energy": "S 87%", "motion": "stretches Gd–S"}, {"frequency_cm-1": 196, "symmetry": "B2u (∥ b)", "relative_intensity": 1, "raman_active": false, "kinetic_energy": "S 92%", "motion": "stretches Gd–S"}, {"frequency_cm-1": 199, "symmetry": "B3g", "relative_intensity": null, "raman_active": true, "kinetic_energy": "S 91%", "motion": "stretches Gd–S"}, {"frequency_cm-1": 200, "symmetry": "B3u (∥ a)", "relative_intensity": 40, "raman_active": false, "kinetic_energy": "S 85%", "motion": "stretches Gd–S"}, {"frequency_cm-1": 201, "symmetry": "B1u (∥ c)", "relative_intensity": 3, "raman_active": false, "kinetic_energy": "S 81%, Gd 19%", "motion": "stretches Gd–S"}, {"frequency_cm-1": 206, "symmetry": "B3g", "relative_intensity": null, "raman_active": true, "kinetic_energy": "S 90%", "motion": "stretches Gd–S"}, {"frequency_cm-1": 211, "symmetry": "B1g", "relative_intensity": null, "raman_active": true, "kinetic_energy": "S 93%", "motion": "stretches Gd–S"}, {"frequency_cm-1": 211, "symmetry": "B2g", "relative_intensity": null, "raman_active": true, "kinetic_energy": "S 83%"}, {"frequency_cm-1": 211, "symmetry": "B2u (∥ b)", "relative_intensity": 0, "raman_active": false, "kinetic_energy": "S 99%", "motion": "stretches Gd–S"}, {"frequency_cm-1": 212, "symmetry": "B2g", "relative_intensity": null, "raman_active": true, "kinetic_energy": "S 92%", "motion": "stretches Gd–S"}, {"frequency_cm-1": 212, "symmetry": "Au", "relative_intensity": null, "raman_active": false, "kinetic_energy": "S 97%", "motion": "stretches Gd–S"}, {"frequency_cm-1": 213, "symmetry": "Ag", "relative_intensity": null, "raman_active": true, "kinetic_energy": "S 92%", "motion": "stretches Gd–S"}, {"frequency_cm-1": 217, "symmetry": "B2g", "relative_intensity": null, "raman_active": true, "kinetic_energy": "S 98%", "motion": "stretches Gd–S"}, {"frequency_cm-1": 218, "symmetry": "Ag", "relative_intensity": null, "raman_active": true, "kinetic_energy": "S 95%", "motion": "stretches Gd–S"}, {"frequency_cm-1": 219, "symmetry": "B3g", "relative_intensity": null, "raman_active": true, "kinetic_energy": "S 99%", "motion": "stretches Gd–S"}, {"frequency_cm-1": 219, "symmetry": "B3u (∥ a)", "relative_intensity": 12, "raman_active": false, "kinetic_energy": "S 83%, Gd 17%", "motion": "stretches Gd–S"}, {"frequency_cm-1": 220, "symmetry": "B1g", "relative_intensity": null, "raman_active": true, "kinetic_energy": "S 99%", "motion": "stretches Gd–S"}, {"frequency_cm-1": 223, "symmetry": "Au", "relative_intensity": null, "raman_active": false, "kinetic_energy": "S 97%", "motion": "stretches Gd–S"}, {"frequency_cm-1": 223, "symmetry": "B2u (∥ b)", "relative_intensity": 0, "raman_active": false, "kinetic_energy": "S 97%", "motion": "stretches Gd–S"}, {"frequency_cm-1": 225, "symmetry": "B1g", "relative_intensity": null, "raman_active": true, "kinetic_energy": "S 97%", "motion": "stretches Gd–S"}, {"frequency_cm-1": 226, "symmetry": "B3g", "relative_intensity": null, "raman_active": true, "kinetic_energy": "S 97%", "motion": "stretches Gd–S"}, {"frequency_cm-1": 230, "symmetry": "B1u (∥ c)", "relative_intensity": 22, "raman_active": false, "kinetic_energy": "S 93%", "motion": "stretches Gd–S"}, {"frequency_cm-1": 237, "symmetry": "B1u (∥ c)", "relative_intensity": 6, "raman_active": false, "kinetic_energy": "S 89%", "motion": "stretches Gd–S"}, {"frequency_cm-1": 245, "symmetry": "Ag", "relative_intensity": null, "raman_active": true, "kinetic_energy": "S 91%", "motion": "stretches Gd–S"}, {"frequency_cm-1": 250, "symmetry": "B2g", "relative_intensity": null, "raman_active": true, "kinetic_energy": "S 95%", "motion": "stretches Gd–S"}, {"frequency_cm-1": 250, "symmetry": "B3u (∥ a)", "relative_intensity": 10, "raman_active": false, "kinetic_energy": "S 96%", "motion": "stretches Gd–S"}, {"frequency_cm-1": 251, "symmetry": "Ag", "relative_intensity": null, "raman_active": true, "kinetic_energy": "S 96%", "motion": "stretches Gd–S"}, {"frequency_cm-1": 267, "symmetry": "B3u (∥ a)", "relative_intensity": 1, "raman_active": false, "kinetic_energy": "S 92%", "motion": "stretches Gd–S"}, {"frequency_cm-1": 271, "symmetry": "B1u (∥ c)", "relative_intensity": 1, "raman_active": false, "kinetic_energy": "S 89%", "motion": "stretches Gd–S"}, {"frequency_cm-1": 277, "symmetry": "Ag", "relative_intensity": null, "raman_active": true, "kinetic_energy": "S 99%", "motion": "stretches Gd–S"}, {"frequency_cm-1": 277, "symmetry": "B2g", "relative_intensity": null, "raman_active": true, "kinetic_energy": "S 91%", "motion": "stretches Gd–S"}, {"frequency_cm-1": 290, "symmetry": "B1u (∥ c)", "relative_intensity": 0, "raman_active": false, "kinetic_energy": "S 96%", "motion": "stretches Gd–S"}, {"frequency_cm-1": 296, "symmetry": "B3u (∥ a)", "relative_intensity": 0, "raman_active": false, "kinetic_energy": "S 84%", "motion": "stretches Gd–S"}, {"frequency_cm-1": 299, "symmetry": "B2g", "relative_intensity": null, "raman_active": true, "kinetic_energy": "S 94%", "motion": "stretches Gd–S"}, {"frequency_cm-1": 313, "symmetry": "B3u (∥ a)", "relative_intensity": 0, "raman_active": false, "kinetic_energy": "S 99%", "motion": "stretches Gd–S"}, {"frequency_cm-1": 315, "symmetry": "B1u (∥ c)", "relative_intensity": 3, "raman_active": false, "kinetic_energy": "S 95%", "motion": "stretches Gd–S"}, {"frequency_cm-1": 321, "symmetry": "Ag", "relative_intensity": null, "raman_active": true, "kinetic_energy": "S 95%", "motion": "stretches Gd–S"}, {"frequency_cm-1": 325, "symmetry": "B2g", "relative_intensity": null, "raman_active": true, "kinetic_energy": "S 93%", "motion": "stretches Gd–S"}]}, "ground_state": {"method": "r²SCAN+rVV10", "program": "dft", "energy_above_hull_meV_per_atom": 0, "magnetic_order": "antiferromagnetic", "kind_of_order_is_decided_in_this_method": false}, "notes_on_the_results": {"notes": ["Those differ slightly, which adds to the error of any difference between the runs, and can by itself fail a check.", "The field's k-mesh was a little too coarse. So HSE06's response is corrected by half of the change that PBEsol shows from that mesh to a converged one, since HSE06's electronic permittivity changed by about that share in our tests. Uncorrected, the mean electronic permittivity is 5.27. In our tests HSE06's electronic permittivity was 5% below the measured one in MnO, and 7 to 25% below PBEsol+U's in four oxides.", "The Born charges, as means over directions and each element's atoms, are 2.71 for Ba, 3.89 for Gd and −2.62 for S. A line's dipole needn't follow from the mean Born charges, since their principal values run from −3.52 to −1.86 for S.", "The remaining notes are on the crystal's structure and ground state.", "The magnetic order is undecided, since the lowest states are too close to rank with confidence.", "The gap depends on the order: in r²SCAN+rVV10 and on the same k-points, another state, with a net moment of 3.5 μB per formula unit, has a gap that is 0.06 eV narrower."]}, "run_times": {"this_property": ["r²SCAN+rVV10 finite-difference Γ-point phonons with their ground state (28 atoms, 24 k-points, spin-polarised): 53 min on 16 vCPUs (Intel Xeon).", "r²SCAN+rVV10 single point with Berry-phase polarisation, 29 runs (28 atoms, 42 k-points, spin-polarised): 33 s to 2.6 min each on 16 vCPUs, summing to 40 min.", "HSE06 single point (28 atoms, 6 k-points, spin-polarised): 2.8 min on 16 vCPUs (Intel Xeon).", "HSE06 DFPT permittivity and Born charges with their ground state (28 atoms, 6 k-points, spin-polarised): 38 min on 32 vCPUs (Intel Xeon).", "PBEsol single point (28 atoms, 12 k-points, spin-polarised): 39 s on 4 vCPUs (AMD EPYC).", "PBEsol single point (28 atoms, 81 k-points, spin-polarised): 44 s on 16 vCPUs (Intel Xeon).", "PBEsol single point with band energies, 2 runs (28 atoms, 81 k-points, spin-polarised): 74 s (bands at 4 k-points) and 83 s (bands at 45 k-points) on 16 vCPUs (Intel Xeon).", "PBEsol DFPT permittivity and Born charges with their ground state (28 atoms, 6 k-points, spin-polarised): 7.7 min on 16 vCPUs (Intel Xeon).", "PBEsol DFPT permittivity and Born charges with their ground state (28 atoms, 24 k-points, further k-points of its own for the field's response, spin-polarised): 6.4 min on 16 vCPUs (Intel Xeon).", "Together these used 51 vCPU-hours."]}}